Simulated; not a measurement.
{"formula": "Fe3Co2Pt3", "space_group": "Immm", "property": "orbital make-up of the electronic states", "method": {"name": "r²SCAN, with Löwdin's projections of the states", "program": "our DFT code", "known_error": "In our tests on 61 crystals, our DFT code and VASP agreed within 0.05 eV on a centre and 1 point on a share nine times in ten, but another choice of orbitals often changes a share by 10 to 60% of itself, and typically moves a centre by 0.1 eV, or by 0.3 for an early metal's d and 0.7 for a metal's p."}, "notes": ["Our DFT code projects the states on free atoms' orbitals, made orthogonal by Löwdin's method, and our own script averages over energy, so counts and shares are approximate.", "A shell's centre is the mean energy of the middle 80% of its filled states, over all its element's atoms, and its marks are the means around their 10% and 90% points. Its count includes its share of the bonds, so a formally empty shell has one too.", "Energies are from the Fermi level, and states are counted down to −12 eV. A shell may have gaps between its marks, so its centre is a mean and needn't be a level. Weight in a distant band can pull a mark far out, and the centre too.", "Densities of states are of both spins, and are converged to about 5%, except beside narrow peaks and in dips. Those at the Fermi level are averaged over about 0.1 eV, so beside a steep edge they take in its tail.", "The rest of the states lies in shells that aren't named, such as most elements' outer s, or in no orbital, as between the atoms. Most metals' empty p shells aren't projected on, so their neighbours' counts and shares take in part of that weight.", "These states are calculated without spin–orbit coupling, which would split Pt 5d.", "The remaining notes are on the crystal's structure and ground state.", "r²SCAN puts the magnetic metals Cr, Fe and Co too low in energy beside many of their compounds, so one that has been made can seem unstable, most of all where that element is among its competing phases.", "r²SCAN can give a metal moments that are too large, or that the real one lacks, and can choose the wrong order."], "structure": {"cell": {"a": 3.686, "b": 3.806, "c": 14.979}, "sites": [["Fe", "2a", 0, 0, 0], ["Fe", "4j", 0.5, 0, 0.3637], ["Co", "4i", 0, 0, 0.2507], ["Pt", "2c", 0.5, 0.5, 0], ["Pt", "4j", 0.5, 0, 0.1301]], "relaxed_in": "r²SCAN", "starting_structure": "a calculated one from the Alexandria database"}, "values": {"filled_shells": {"Fe 3d": {"electrons_per_atom": 6.6, "centre_eV": -3.34, "lower_mark_eV": -5.6, "upper_mark_eV": -1.0}, "Co 3d": {"electrons_per_atom": 7.7, "centre_eV": -2.58, "lower_mark_eV": -4.9, "upper_mark_eV": -0.7}, "Pt 5d": {"electrons_per_atom": 9.0, "centre_eV": -3.98, "lower_mark_eV": -6.1, "upper_mark_eV": -1.4}}, "states_at_the_fermi_level_per_eV_per_atom": 0.66, "mean_states_per_eV_per_atom_in_ranges_from_the_fermi_level": {"−1.5 to 0 eV": 1.01, "−0.3 to 0 eV": 0.66, "0 to 0.3 eV": 0.73, "0 to 1.5 eV": 0.92}, "shares_at_the_fermi_level_percent": {"Fe 3d": 39, "Co 3d": 32, "Pt 5d": 14, "the rest": 15}, "states_at_the_fermi_level_per_eV_per_atom_of_its_element": {"Fe 3d": 0.68, "Co 3d": 0.85, "Pt 5d": 0.25}}, "ground_state": {"method": "r²SCAN", "program": "our DFT code", "energy_above_hull_meV_per_atom": 70, "magnetic_order": "ferromagnetic"}, "notes_on_the_results": {"notes": ["Within 1.5 eV of the Fermi level the density of states, per eV and atom and averaged over about 0.1 eV, is highest (1.72) at the lower end of that range. Within 1.5 eV of the Fermi level it is lowest (0.55) at −0.35 eV."]}, "run_times": {"this_property": ["Our DFT code, r²SCAN single point with density of states (8 atoms, 10×10×10 k-mesh, 18×18×18 k-mesh for the density of states, spin-polarised): 95 s on 16 vCPUs (AMD EPYC)."]}}